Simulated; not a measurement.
{"formula": "Mo2Cr3C2", "space_group": "C2/m", "property": "relaxed structure and formation energy", "method": {"name": "r²SCAN", "program": "dft", "known_error": "On magnetic metals in our tests, it missed measured formation enthalpies by 0.08 eV per atom and volumes by 2% on average. Its competing phases and elements may have used any of our builds. Put on one zero, their energies agreed within 0.13 meV per atom in nine of ten, but about one magnetic run in fifty ended in another state."}, "notes": ["A learned potential took the relaxation's first steps, and DFT finished it. No distortion of lower symmetry was looked for, except any that an order of spins or orbitals brings, so the crystal may be unstable against one.", "The hull is built from a list of measured and predicted phases of these elements, in the same method. Most of those were relaxed by a learned potential and then loosely by DFT, which in a few left the potential's cell as it was.", "In our tests the cohesive energies of 22 transition metals missed by 0.4 eV per atom on average, and a compound carries its elements' errors in proportion.", "The states at the Fermi level are averaged over about 0.1 eV.", "A label such as Cr1 counts that element's sites, in the structure's order.", "The formation energy is relative to bcc Mo, antiferromagnetic bcc Cr and graphite.", "Our list of phases has no other structure of this formula, so none was compared.", "r²SCAN puts the magnetic metals Cr, Fe and Co too low in energy beside many of their compounds, so one that has been made can seem unstable, most of all where that element is among its competing phases. In our tests, the formation energies of CoSb, Co₂P, Zr₂Co, HfCo₂, FeGe, FeSi and Cr₃Si lay about 0.1 to 0.2 eV per atom above measured ones, but those of Pt's alloys with Cr or Fe (CrPt₃, FePt, FePt₃ and Fe₃Pt) lay about as far below."], "caution": "Some of these results are doubtful; see the notes after them.", "values": {"formation_energy_eV_per_atom": 0.048, "energy_above_hull_meV_per_atom": 139, "cohesive_energy_eV_per_atom": 5.23, "band_gap_eV": 0.0, "states_at_fermi_level_per_eV_per_atom": 0.6, "unenhanced_sommerfeld_coefficient_mJ_per_K2_per_mol_of_atoms": 1.42, "density_g_per_cm3": 8.41, "volume_Å3_per_atom": 10.49, "magnetic_order": "ferromagnetic", "kind_of_order_is_decided_in_this_method": false, "net_moment_μB_per_formula_unit": 0.76, "dimensions_of_bonding": 3, "is_polar": false, "nearest_neighbours_Å": {"Cr–C": 2.01, "Mo–C": 2.26}, "neighbours": {"Mo": "3 C (2 at 2.26 and 1 at 2.49 Å), 8 Cr at 2.60 to 2.82 Å and 4 Mo (2 at 2.85 and 2 at 2.93 Å) [1 more C at 3.07 Å]", "Cr1": "4 C at 2.10 Å, 6 Mo (2 at 2.60 and 4 at 2.74 Å) and 4 Cr (2 at 2.68 and 2 at 2.85 Å)", "Cr2": "3 C (2 at 2.01 and 1 at 2.24 Å), 6 Cr at 2.39 to 2.85 Å and 5 Mo (2 at 2.66, 2 at 2.68 and 1 at 2.82 Å)", "C": "5 Cr (2 at 2.01, 2 at 2.10 and 1 at 2.24 Å) and 3 Mo (2 at 2.26 and 1 at 2.49 Å)"}, "lowest_mixture_of_other_formulas": [{"formula": "MoC", "space_group": "P-6m2", "share_of_atoms": 0.571, "formation_energy_eV_per_atom": -0.159, "structure_is_from": "the Materials Project"}, {"formula": "Cr", "share_of_atoms": 0.429}], "energy_above_that_mixture_meV_per_atom": 139}, "structure": {"cell": {"a": 8.468, "b": 2.852, "c": 6.698, "beta": 114.85}, "sites": [["Mo", "4i", 0.3375, 0, 0.2093], ["Cr", "2a", 0, 0, 0], ["Cr", "4i", 0.125, 0, 0.4391], ["C", "4i", 0.3591, 0, 0.7624]], "relaxed_in": "r²SCAN", "before_relaxation": {"source": "a calculated one from the Alexandria database", "space_group": "C2/m", "cell": {"a": 8.57, "b": 2.87, "c": 6.638, "beta": 114.2}, "sites": [["Mo", "4i", 0.3383, 0, 0.2056], ["Cr", "2a", 0, 0, 0], ["Cr", "4i", 0.1241, 0, 0.4375], ["C", "4i", 0.3539, 0, 0.7656]]}}, "notes_on_the_results": {"notes": ["Through its 3 C, Mo shares edges with 2 Cr, and corners with 6 Mo (Mo–C–Mo 78 to 140°) and 11 Cr. Through its 4 C, Cr1 shares edges with 2 Mo and 4 Cr, and corners with 8 Mo and 8 Cr (Cr–C–Cr 136 to 145°). Through its 3 C, Cr2 shares edges with 1 Mo and 3 Cr, and corners with 7 Mo and 6 Cr (Cr–C–Cr 91 to 145°).", "The magnetic order is undecided, since the lowest states are too close to rank with confidence. DFT often gives a metal weak moments that the real one lacks, so this one's may not be real."]}, "run_times": {"relaxation_and_ground_state": ["The learned potential PET-OMat, first guess at the structure, which DFT may not use (7 atoms): 8 s on 4 vCPUs (Intel Xeon).", "r²SCAN single point, 7 runs (7 atoms): from 11 s (784 k-points, light settings) to 29 s (1,152 k-points) on 4 vCPUs (AMD EPYC), summing to 2.3 min.", "r²SCAN single point, 22 runs (spin-polarised): from 11 s (7 atoms, 640 k-points, light settings) to 49 s (14 atoms, 378 k-points, light settings) on 16 vCPUs (AMD EPYC), summing to 9.0 min.", "r²SCAN relaxation, 7 runs (spin-polarised): from 15 s (7 atoms, 525 k-points, 7 steps) to 61 s (14 atoms, 576 k-points, 6 steps) on 16 vCPUs (AMD EPYC), summing to 3.6 min.", "r²SCAN single point with band energies (7 atoms, 1,152 k-points, bands at 793 k-points, spin-polarised): 27 s on 16 vCPUs (AMD EPYC).", "Together these used 3.6 vCPU-hours."]}}